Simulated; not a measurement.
{"formula": "HfGaAl", "space_group": "Cmmm", "property": "Bader charges", "method": {"name": "r²SCAN, with Bader's analysis of the density", "program": "our DFT code", "known_error": "In our tests on over 100 crystals, our DFT code's and VASP's mean charges of an element differed by 0.01 e in the median, and by about 0.3 e at most, in perchlorates, where our DFT code's match a calculation with all the electrons."}, "notes": ["Sites are numbered by element in the order of the structure's list, and are given only where an element's atoms differ by 0.05 e or more.", "A Bader charge is not an oxidation state: in a salt it's usually smaller, and in an alloy it also counts how the atoms share the space.", "Our own script averages the atoms' charges, and gives any maximum of the density on a bond between two like atoms of a non-metal or metalloid to those atoms.", "Electrons between the atoms, as in an electride, count as an atom's unless the density has a maximum there.", "The values leave out spin–orbit coupling."], "structure": {"cell": {"a": 3.979, "b": 12.664, "c": 4.097}, "sites": [["Hf", "4i", 0, 0.3456, 0], ["Ga", "4j", 0, 0.1708, 0.5], ["Al", "2a", 0, 0, 0], ["Al", "2c", 0.5, 0, 0.5]], "relaxed_in": "r²SCAN", "starting_structure": "a calculated one from the Alexandria database"}, "values": {"mean_charges_e": {"Hf": 0.95, "Ga": -0.86, "Al": -0.09}, "charges_of_unlike_sites_e": {"Al1": -0.06, "Al2": -0.13}, "mean_basin_volumes_Å3": {"Hf": 16.3, "Ga": 19.4, "Al": 16.0}}, "ground_state": {"method": "r²SCAN", "program": "our DFT code", "energy_above_hull_meV_per_atom": 51, "magnetic_order": "none"}, "run_times": {"this_property": ["Our DFT code, r²SCAN single point with Bader charges (6 atoms, 864 k-points): 24 s on 4 vCPUs (AMD EPYC)."]}}